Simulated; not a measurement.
{"material": "amorphous Ti₁O₁.₇₁N₀.₁₉ on InGaP₂", "family": "amorphous insulators on silicon, germanium and other cubic channels", "design": {"channel": "InGaP2", "host": "Ti", "guest": "Ti", "share": 0.5, "nitrogen": 0.1}, "what": "one periodic stack of amorphous Ti₁O₁.₇₁N₀.₁₉ and InGaP₂(001), with two interfaces", "formula": "Ga24In24Ti46N10O89P40", "method": "A stack is periodic, with two abrupt interfaces on InGaP₂(001), and has no native oxide, interlayer, hydrogen or fixed charge. Both of the channel's faces end in Ga and In. The insulator has just enough extra anions to take the electrons of the faces' cut bonds. The channel is an unstrained, ordered cell of eight atoms, and not a random alloy. The insulator was melted and quenched between the faces by the learned potential PET-MAD, with every mass set to 25 u, under restraints that keep the channel whole, its back bonds free of anions, the anions apart and the film unpolarised. Then r²SCAN relaxed it for up to about eight steps at one k-point, with the channel's inner planes held, and lined up the two sides by the potentials at their atoms. The insulator's edges are medians over 6 cells of the glass alone, which PET-MAD quenched and r²SCAN relaxed. They are from PBE0 with 1/ε∞ of exact exchange, in one snapshot of PET-MAD's zero-point and 300 K vibrations. The channel's edges are HSE06's at r²SCAN's lattice, with the valence edge raised as spin–orbit coupling raises r²SCAN's. The code is our DFT code, but for the channel's lattice and spin–orbit shift and the glass's ε∞, which are VASP's.", "check_against_measurements": {"summary": "This method failed its check, against internal photoemission from one group on 12 channels and photoemission from seven groups on silicon. Between channels, a change in the insulator's conduction edge over the channel's valence edge was 0.68 eV off (root mean square), where 0.5 was allowed and predicting no change gives 0.70. A change of insulator was 0.69 eV off for electrons, against 0.64, and 0.87 for holes, against 0.92. Without silica, both were about twice as far off as predicting no change. Against internal photoemission, the conduction edges of insulators other than silica lay 0.5 eV too low on silicon, on average, and 0.5 eV too high on germanium. Barriers for holes were 0.7 eV too high on average, and Al₂O₃'s and HfO₂'s on silicon 0.9 to 2.3 eV too high. Nine of the alloy channels weren't compared, SiGe among them. The channel's gap, which the barrier for electrons subtracts, is unchecked, as are the density, the permittivity and the bonds.", "properties": {}}, "caveats": ["The potential feels no long-range field, and it sets where the ions near the interface end up, and so the interface's dipole. Melting eight pairs again in r²SCAN moved their mean barriers by up to 0.7 eV, and the standard errors leave that out.", "A stack has a gap if r²SCAN gives it over 0.3 eV at its one k-point. The others are averaged in, and the mean is unsound if they are the majority.", "By our own rule, a cell is partly crystallised if its cations' strongest Bragg peak is over half a perfect crystal's. Glassy ones have 0.15 to 0.4 of it, and some lie between.", "The hybrid's gaps of these glasses can miss those of real films by about 2 eV either way. Silica's is 9.9 eV against a measured 8.9 (Afanas'ev and Stesmans, 2000)."], "this_stack": {"electron_barrier_ev": 0.298, "hole_barrier_ev": 1.872, "r2scan_gap_at_one_k_point_ev": 1.568}, "mean_of_all_stacks": {"electron_barrier_ev": 0.315, "hole_barrier_ev": 1.855, "percent_with_a_gap": 100.0}, "partly_crystallised": false, "strongest_bragg_peak_of_the_cations": 0.25, "mean_atom_of_the_channel_faces": {"bonds_to_insulator_anions": 2.312, "bonds_to_insulator_cations": 0.25, "bonds_along_the_face": 0.0, "share_with_under_four_bonds": 0.0}, "largest_force_left_ev_angstrom": 0.057, "quench_ps": 13.8, "structure_from_learned_potential": {"lattice_angstrom": [[11.355, 0.0, 0.0], [0.0, 11.355, 0.0], [0.0, 0.0, 31.452]], "sites_fractional": [["Ga", 0.9646, 0.9949, 0.4615], ["In", 0.2899, 0.2788, 0.4535], ["Ga", 0.0044, 0.4815, 0.4439], ["In", 0.268, 0.7645, 0.4497], ["Ga", 0.4968, 0.9889, 0.4441], ["In", 0.7444, 0.2557, 0.4563], ["Ga", 0.5047, 0.513, 0.4438], ["In", 0.7486, 0.7623, 0.4555], ["P", 0.1241, 0.3584, 0.4039], ["P", 0.3857, 0.1286, 0.406], ["P", 0.1019, 0.8755, 0.4136], ["P", 0.3862, 0.6343, 0.4015], ["P", 0.6115, 0.3683, 0.4053], ["P", 0.8861, 0.1317, 0.4096], ["P", 0.6191, 0.8676, 0.4029], ["P", 0.8942, 0.6342, 0.4075], ["Ga", 0.999, 0.2445, 0.3603], ["In", 0.2409, 0.9982, 0.3643], ["Ga", 0.0027, 0.7538, 0.3616], ["In", 0.2498, 0.5002, 0.3605], ["Ga", 0.5, 0.2488, 0.3595], ["In", 0.7552, 0.0042, 0.3625], ["Ga", 0.5024, 0.7517, 0.358], ["In", 0.7538, 0.5034, 0.3634], ["P", 0.1144, 0.125, 0.3159], ["P", 0.3856, 0.375, 0.3159], ["P", 0.1144, 0.625, 0.3159], ["P", 0.3856, 0.875, 0.3159], ["P", 0.6144, 0.125, 0.3159], ["P", 0.8856, 0.375, 0.3159], ["P", 0.6144, 0.625, 0.3159], ["P", 0.8856, 0.875, 0.3159], ["Ga", 0.0, 0.0, 0.2708], ["In", 0.25, 0.25, 0.2708], ["Ga", 0.0, 0.5, 0.2708], ["In", 0.25, 0.75, 0.2708], ["Ga", 0.5, 0.0, 0.2708], ["In", 0.75, 0.25, 0.2708], ["Ga", 0.5, 0.5, 0.2708], ["In", 0.75, 0.75, 0.2708], ["P", 0.1144, 0.375, 0.2256], ["P", 0.3856, 0.125, 0.2256], ["P", 0.1144, 0.875, 0.2256], ["P", 0.3856, 0.625, 0.2256], ["P", 0.6144, 0.375, 0.2256], ["P", 0.8856, 0.125, 0.2256], ["P", 0.6144, 0.875, 0.2256], ["P", 0.8856, 0.625, 0.2256], ["Ga", 0.0, 0.25, 0.1805], ["In", 0.25, 0.0, 0.1805], ["Ga", 0.0, 0.75, 0.1805], ["In", 0.25, 0.5, 0.1805], ["Ga", 0.5, 0.25, 0.1805], ["In", 0.75, 0.0, 0.1805], ["Ga", 0.5, 0.75, 0.1805], ["In", 0.75, 0.5, 0.1805], ["P", 0.1144, 0.125, 0.1354], ["P", 0.3856, 0.375, 0.1354], ["P", 0.1144, 0.625, 0.1354], ["P", 0.3856, 0.875, 0.1354], ["P", 0.6144, 0.125, 0.1354], ["P", 0.8856, 0.375, 0.1354], ["P", 0.6144, 0.625, 0.1354], ["P", 0.8856, 0.875, 0.1354], ["Ga", 0.0009, 0.0026, 0.09], ["In", 0.2476, 0.2538, 0.0897], ["Ga", 0.0013, 0.5001, 0.0908], ["In", 0.2452, 0.753, 0.0885], ["Ga", 0.5013, 0.0025, 0.0909], ["In", 0.7437, 0.2534, 0.0916], ["Ga", 0.496, 0.504, 0.0882], ["In", 0.7469, 0.7501, 0.0889], ["P", 0.1211, 0.3883, 0.045], ["P", 0.3869, 0.1266, 0.0465], ["P", 0.1204, 0.8899, 0.0414], ["P", 0.3672, 0.6179, 0.0411], ["P", 0.6206, 0.3825, 0.0444], ["P", 0.8798, 0.1285, 0.0486], ["P", 0.6134, 0.8824, 0.0446], ["P", 0.8888, 0.6252, 0.0443], ["Ga", 0.9933, 0.2656, 0.0073], ["In", 0.2649, 0.0117, 0.9938], ["Ga", 0.003, 0.7564, 0.0014], ["In", 0.2261, 0.5164, 0.9838], ["Ga", 0.5074, 0.2464, 0.0035], ["In", 0.7741, 0.9876, 0.0004], ["Ga", 0.4711, 0.7701, 0.0071], ["In", 0.782, 0.4789, 0.9977], ["O", 0.1925, 0.533, 0.7624], ["O", 0.755, 0.9958, 0.9335], ["N", 0.4469, 0.3237, 0.9535], ["Ti", 0.8548, 0.8572, 0.9125], ["Ti", 0.3478, 0.1859, 0.5607], ["O", 0.8198, 0.9293, 0.4811], ["O", 0.3176, 0.3135, 0.6068], ["O", 0.5189, 0.2292, 0.5702], ["O", 0.393, 0.1106, 0.6216], ["Ti", 0.4977, 0.6345, 0.5902], ["O", 0.8192, 0.6728, 0.5079], ["O", 0.8211, 0.8342, 0.5747], ["O", 0.1984, 0.1243, 0.5829], ["O", 0.3156, 0.3001, 0.771], ["O", 0.5977, 0.8153, 0.8086], ["O", 0.8582, 0.4241, 0.464], ["O", 0.0237, 0.7822, 0.6642], ["Ti", 0.1429, 0.6767, 0.9066], ["Ti", 0.7059, 0.2034, 0.707], ["O", 0.643, 0.6931, 0.5803], ["Ti", 0.0152, 0.3963, 0.9171], ["Ti", 0.8867, 0.6889, 0.5644], ["O", 0.9206, 0.4547, 0.7982], ["O", 0.4475, 0.149, 0.8033], ["O", 0.536, 0.3774, 0.8075], ["O", 0.5517, 0.9177, 0.6244], ["Ti", 0.7153, 0.0355, 0.513], ["O", 0.6301, 0.2406, 0.8991], ["O", 0.6712, 0.3801, 0.513], ["Ti", 0.3027, 0.2764, 0.9235], ["Ti", 0.5543, 0.0964, 0.6123], ["Ti", 0.368, 0.5719, 0.8708], ["O", 0.232, 0.7333, 0.6193], ["Ti", 0.2644, 0.4515, 0.6264], ["N", 0.1739, 0.3792, 0.9408], ["Ti", 0.394, 0.8731, 0.9105], ["Ti", 0.3198, 0.0619, 0.8317], ["O", 0.7383, 0.7407, 0.9097], ["O", 0.0973, 0.6628, 0.9659], ["O", 0.0863, 0.1271, 0.6619], ["O", 0.89, 0.8466, 0.9734], ["O", 0.3272, 0.4202, 0.8606], ["O", 0.145, 0.7821, 0.7416], ["Ti", 0.5794, 0.3918, 0.7518], ["Ti", 0.0841, 0.1274, 0.92], ["Ti", 0.2054, 0.7157, 0.563], ["O", 0.1121, 0.4742, 0.4896], ["Ti", 0.4315, 0.592, 0.6871], ["O", 0.0283, 0.6864, 0.7998], ["O", 0.0606, 0.5431, 0.8848], ["O", 0.5305, 0.2484, 0.7281], ["O", 0.0333, 0.9581, 0.6073], ["Ti", 0.1862, 0.6717, 0.7902], ["O", 0.2277, 0.662, 0.8479], ["O", 0.6811, 0.4109, 0.6056], ["Ti", 0.197, 0.7395, 0.6747], ["Ti", 0.2465, 0.1858, 0.6449], ["O", 0.287, 0.2859, 0.5198], ["O", 0.3842, 0.9271, 0.8499], ["O", 0.7228, 0.0752, 0.7398], ["Ti", 0.1175, 0.9954, 0.561], ["O", 0.8565, 0.2017, 0.6843], ["O", 0.6788, 0.4917, 0.9439], ["O", 0.2846, 0.6043, 0.9237], ["O", 0.6741, 0.8517, 0.6969], ["O", 0.373, 0.8631, 0.9717], ["O", 0.5356, 0.6886, 0.6527], ["O", 0.3268, 0.7945, 0.7841], ["O", 0.5209, 0.5132, 0.8919], ["Ti", 0.8798, 0.4416, 0.7444], ["Ti", 0.1665, 0.4579, 0.7116], ["O", 0.2224, 0.5246, 0.5732], ["O", 0.6761, 0.0373, 0.5734], ["O", 0.793, 0.6423, 0.8346], ["O", 0.942, 0.3468, 0.6231], ["O", 0.4446, 0.9454, 0.7143], ["Ti", 0.0015, 0.8333, 0.7675], ["O", 0.8588, 0.5011, 0.5494], ["O", 0.5298, 0.5276, 0.7263], ["O", 0.0281, 0.2553, 0.8911], ["Ti", 0.5259, 0.8408, 0.6768], ["N", 0.8755, 0.6082, 0.6208], ["O", 0.4053, 0.5357, 0.6286], ["N", 0.3945, 0.8831, 0.4734], ["N", 0.245, 0.1304, 0.942], ["O", 0.6376, 0.5857, 0.4682], ["O", 0.2533, 0.6555, 0.5059], ["O", 0.0497, 0.9168, 0.8106], ["Ti", 0.0896, 0.9105, 0.8693], ["O", 0.048, 0.0232, 0.5104], ["O", 0.6053, 0.0818, 0.474], ["O", 0.996, 0.9899, 0.9059], ["Ti", 0.0496, 0.9567, 0.6676], ["Ti", 0.6076, 0.6484, 0.9199], ["Ti", 0.3066, 0.8906, 0.7366], ["Ti", 0.9206, 0.5461, 0.8469], ["O", 0.8005, 0.1625, 0.5094], ["O", 0.3416, 0.2042, 0.8666], ["N", 0.4722, 0.7429, 0.8895], ["O", 0.0115, 0.368, 0.7178], ["O", 0.231, 0.8768, 0.548], ["O", 0.9211, 0.377, 0.9701], ["N", 0.3543, 0.7362, 0.6994], ["O", 0.2011, 0.9188, 0.6835], ["Ti", 0.5843, 0.3754, 0.5621], ["Ti", 0.6621, 0.8571, 0.5795], ["O", 0.2857, 0.0332, 0.7709], ["O", 0.8106, 0.9047, 0.8576], ["O", 0.8713, 0.4452, 0.8842], ["O", 0.4378, 0.6183, 0.8198], ["O", 0.6293, 0.1579, 0.6557], ["Ti", 0.575, 0.381, 0.9206], ["Ti", 0.8374, 0.4559, 0.6036], ["O", 0.5662, 0.6875, 0.9706], ["N", 0.9449, 0.9407, 0.7158], ["O", 0.2151, 0.8391, 0.9016], ["O", 0.1767, 0.0485, 0.8608], ["O", 0.59, 0.8772, 0.5281], ["Ti", 0.413, 0.8891, 0.5296], ["Ti", 0.6245, 0.0939, 0.926], ["Ti", 0.2503, 0.4926, 0.5135], ["O", 0.3689, 0.4492, 0.4713], ["O", 0.3986, 0.051, 0.5371], ["Ti", 0.764, 0.5122, 0.4984], ["O", 0.5022, 0.9975, 0.9161], ["O", 0.3049, 0.1666, 0.6961], ["O", 0.0447, 0.713, 0.5577], ["O", 0.8856, 0.5856, 0.7176], ["Ti", 0.7497, 0.7912, 0.8254], ["O", 0.1623, 0.3354, 0.6592], ["Ti", 0.3857, 0.1717, 0.7473], ["Ti", 0.7865, 0.93, 0.7291], ["Ti", 0.3961, 0.311, 0.8226], ["O", 0.3176, 0.4615, 0.6908], ["Ti", 0.9945, 0.2654, 0.6685], ["O", 0.4066, 0.7399, 0.5634], ["Ti", 0.4529, 0.7751, 0.8257], ["O", 0.0228, 0.1428, 0.9716], ["N", 0.1223, 0.575, 0.6734], ["O", 0.8269, 0.8271, 0.7738], ["Ti", 0.9636, 0.6353, 0.6695], ["N", 0.7354, 0.3585, 0.736], ["O", 0.4912, 0.5017, 0.5543], ["O", 0.6186, 0.1381, 0.9812], ["O", 0.996, 0.7725, 0.8911]]}, "structure_after_r2scan": {"lattice_angstrom": [[11.355, 0.0, 0.0], [0.0, 11.355, 0.0], [0.0, 0.0, 31.452]], "sites_fractional": [["Ga", 0.9652, 0.9904, 0.462], ["In", 0.2851, 0.2779, 0.4519], ["Ga", 0.9987, 0.4847, 0.4431], ["In", 0.27, 0.7738, 0.4498], ["Ga", 0.4962, 0.994, 0.4441], ["In", 0.742, 0.2513, 0.4557], ["Ga", 0.5005, 0.5092, 0.4461], ["In", 0.7299, 0.762, 0.4623], ["P", 0.1202, 0.3593, 0.404], ["P", 0.3847, 0.13, 0.4046], ["P", 0.1006, 0.8754, 0.4131], ["P", 0.3847, 0.6336, 0.4032], ["P", 0.6081, 0.3675, 0.4061], ["P", 0.8868, 0.1301, 0.4099], ["P", 0.6163, 0.8665, 0.404], ["P", 0.8874, 0.6392, 0.4094], ["Ga", 0.9977, 0.2433, 0.3602], ["In", 0.2407, 0.9974, 0.364], ["Ga", 0.9997, 0.7512, 0.3619], ["In", 0.2489, 0.4996, 0.3609], ["Ga", 0.4996, 0.2488, 0.359], ["In", 0.7543, 0.0021, 0.3632], ["Ga", 0.5015, 0.7501, 0.3586], ["In", 0.7531, 0.5037, 0.3645], ["P", 0.1144, 0.125, 0.3159], ["P", 0.3856, 0.375, 0.3159], ["P", 0.1144, 0.625, 0.3159], ["P", 0.3856, 0.875, 0.3159], ["P", 0.6144, 0.125, 0.3159], ["P", 0.8856, 0.375, 0.3159], ["P", 0.6144, 0.625, 0.3159], ["P", 0.8856, 0.875, 0.3159], ["Ga", 0.0, 0.0, 0.2708], ["In", 0.25, 0.25, 0.2708], ["Ga", 0.0, 0.5, 0.2708], ["In", 0.25, 0.75, 0.2708], ["Ga", 0.5, 0.0, 0.2708], ["In", 0.75, 0.25, 0.2708], ["Ga", 0.5, 0.5, 0.2708], ["In", 0.75, 0.75, 0.2708], ["P", 0.1144, 0.375, 0.2256], ["P", 0.3856, 0.125, 0.2256], ["P", 0.1144, 0.875, 0.2256], ["P", 0.3856, 0.625, 0.2256], ["P", 0.6144, 0.375, 0.2256], ["P", 0.8856, 0.125, 0.2256], ["P", 0.6144, 0.875, 0.2256], ["P", 0.8856, 0.625, 0.2256], ["Ga", 0.0, 0.25, 0.1805], ["In", 0.25, 0.0, 0.1805], ["Ga", 0.0, 0.75, 0.1805], ["In", 0.25, 0.5, 0.1805], ["Ga", 0.5, 0.25, 0.1805], ["In", 0.75, 0.0, 0.1805], ["Ga", 0.5, 0.75, 0.1805], ["In", 0.75, 0.5, 0.1805], ["P", 0.1144, 0.125, 0.1354], ["P", 0.3856, 0.375, 0.1354], ["P", 0.1144, 0.625, 0.1354], ["P", 0.3856, 0.875, 0.1354], ["P", 0.6144, 0.125, 0.1354], ["P", 0.8856, 0.375, 0.1354], ["P", 0.6144, 0.625, 0.1354], ["P", 0.8856, 0.875, 0.1354], ["Ga", 0.0015, 0.0015, 0.09], ["In", 0.2487, 0.2527, 0.0899], ["Ga", 0.0017, 0.4996, 0.0911], ["In", 0.2466, 0.7515, 0.088], ["Ga", 0.5016, 0.0022, 0.0911], ["In", 0.7445, 0.2523, 0.0917], ["Ga", 0.4973, 0.503, 0.0885], ["In", 0.7479, 0.7491, 0.0892], ["P", 0.1214, 0.3871, 0.0454], ["P", 0.3876, 0.1255, 0.0461], ["P", 0.1197, 0.8877, 0.0408], ["P", 0.3711, 0.6164, 0.0405], ["P", 0.6209, 0.381, 0.0441], ["P", 0.8793, 0.1256, 0.0484], ["P", 0.6143, 0.8818, 0.0451], ["P", 0.8887, 0.6233, 0.0445], ["Ga", 0.9932, 0.2632, 0.0082], ["In", 0.266, 0.0081, 0.9938], ["Ga", 0.0012, 0.7533, 0.0011], ["In", 0.227, 0.5129, 0.9848], ["Ga", 0.5096, 0.2438, 0.0032], ["In", 0.7719, 0.9852, 0.9999], ["Ga", 0.4767, 0.7678, 0.0066], ["In", 0.7837, 0.476, 0.998], ["O", 0.1897, 0.5156, 0.7631], ["O", 0.7588, 0.9965, 0.9322], ["N", 0.449, 0.3216, 0.953], ["Ti", 0.8606, 0.8645, 0.9116], ["Ti", 0.3552, 0.168, 0.562], ["O", 0.8198, 0.927, 0.4814], ["O", 0.3189, 0.3009, 0.6041], ["O", 0.5238, 0.2206, 0.5719], ["O", 0.3996, 0.1038, 0.6266], ["Ti", 0.4964, 0.6269, 0.5936], ["O", 0.8165, 0.6645, 0.51], ["O", 0.8299, 0.8181, 0.5764], ["O", 0.2064, 0.1069, 0.5846], ["O", 0.3164, 0.2946, 0.7729], ["O", 0.6047, 0.8022, 0.8118], ["O", 0.8539, 0.4209, 0.4628], ["O", 0.0193, 0.7642, 0.6682], ["Ti", 0.1411, 0.6709, 0.9073], ["Ti", 0.7067, 0.1874, 0.7071], ["O", 0.641, 0.6877, 0.5857], ["Ti", 0.0187, 0.3893, 0.918], ["Ti", 0.8939, 0.6723, 0.5649], ["O", 0.93, 0.4335, 0.798], ["O", 0.4491, 0.1427, 0.8038], ["O", 0.5402, 0.3654, 0.8102], ["O", 0.565, 0.9065, 0.6237], ["Ti", 0.7195, 0.0356, 0.5122], ["O", 0.6322, 0.24, 0.8989], ["O", 0.6699, 0.3731, 0.5138], ["Ti", 0.3044, 0.2745, 0.9232], ["Ti", 0.5555, 0.0822, 0.6113], ["Ti", 0.3671, 0.5646, 0.8728], ["O", 0.2338, 0.7251, 0.6216], ["Ti", 0.2642, 0.4367, 0.6256], ["N", 0.1759, 0.3748, 0.9418], ["Ti", 0.3965, 0.87, 0.9112], ["Ti", 0.3231, 0.0536, 0.8317], ["O", 0.7365, 0.7445, 0.9004], ["O", 0.0978, 0.6589, 0.9663], ["O", 0.0901, 0.1094, 0.6626], ["O", 0.8857, 0.8401, 0.9726], ["O", 0.3342, 0.4081, 0.8653], ["O", 0.1451, 0.7701, 0.7445], ["Ti", 0.582, 0.3747, 0.7538], ["Ti", 0.0883, 0.125, 0.9207], ["Ti", 0.2106, 0.7141, 0.5656], ["O", 0.1053, 0.4767, 0.4892], ["Ti", 0.4264, 0.5707, 0.6905], ["O", 0.0326, 0.6703, 0.8013], ["O", 0.0591, 0.5359, 0.8865], ["O", 0.531, 0.2354, 0.7282], ["O", 0.0383, 0.9398, 0.6091], ["Ti", 0.1921, 0.6565, 0.7901], ["O", 0.2278, 0.648, 0.8489], ["O", 0.6898, 0.3959, 0.6068], ["Ti", 0.1933, 0.7183, 0.6772], ["Ti", 0.2501, 0.172, 0.6455], ["O", 0.3016, 0.231, 0.5149], ["O", 0.3881, 0.92, 0.8501], ["O", 0.7222, 0.0613, 0.7406], ["Ti", 0.1175, 0.9837, 0.5624], ["O", 0.8582, 0.189, 0.6851], ["O", 0.6812, 0.491, 0.9439], ["O", 0.2857, 0.6002, 0.9248], ["O", 0.7037, 0.8372, 0.6944], ["O", 0.3763, 0.8601, 0.9719], ["O", 0.5277, 0.6811, 0.6575], ["O", 0.3255, 0.7844, 0.787], ["O", 0.5244, 0.5137, 0.8924], ["Ti", 0.8855, 0.4161, 0.7448], ["Ti", 0.1683, 0.4408, 0.712], ["O", 0.2273, 0.5173, 0.5723], ["O", 0.6817, 0.0238, 0.5713], ["O", 0.8021, 0.6276, 0.8331], ["O", 0.9484, 0.3298, 0.6226], ["O", 0.4526, 0.9007, 0.7139], ["Ti", 0.003, 0.8165, 0.7719], ["O", 0.8659, 0.4893, 0.5481], ["O", 0.5317, 0.509, 0.7284], ["O", 0.0364, 0.2509, 0.8902], ["Ti", 0.5547, 0.8307, 0.6757], ["N", 0.8792, 0.5894, 0.6205], ["O", 0.4008, 0.5272, 0.6308], ["N", 0.3946, 0.8912, 0.4753], ["N", 0.2495, 0.1266, 0.942], ["O", 0.6316, 0.5825, 0.4716], ["O", 0.251, 0.6614, 0.5049], ["O", 0.0568, 0.9035, 0.8131], ["Ti", 0.096, 0.9056, 0.8708], ["O", 0.0459, 0.0121, 0.5122], ["O", 0.6059, 0.0841, 0.4744], ["O", 0.9998, 0.9859, 0.9075], ["Ti", 0.0529, 0.9384, 0.6697], ["Ti", 0.6121, 0.648, 0.9186], ["Ti", 0.3073, 0.8719, 0.7378], ["Ti", 0.9252, 0.5289, 0.8457], ["O", 0.8048, 0.1622, 0.5096], ["O", 0.3469, 0.1944, 0.8674], ["N", 0.4717, 0.7376, 0.8902], ["O", 0.0198, 0.3451, 0.7183], ["O", 0.2341, 0.871, 0.5492], ["O", 0.9235, 0.3751, 0.9705], ["N", 0.3312, 0.6924, 0.7071], ["O", 0.2041, 0.899, 0.6855], ["Ti", 0.5894, 0.3661, 0.5639], ["Ti", 0.6742, 0.8472, 0.5776], ["O", 0.2971, 0.0183, 0.7702], ["O", 0.8253, 0.904, 0.8563], ["O", 0.8729, 0.4317, 0.8837], ["O", 0.437, 0.6094, 0.8209], ["O", 0.6332, 0.1394, 0.6553], ["Ti", 0.5772, 0.3803, 0.9204], ["Ti", 0.8457, 0.4378, 0.6018], ["O", 0.5797, 0.6967, 0.9691], ["N", 0.9526, 0.931, 0.7193], ["O", 0.2196, 0.8328, 0.9019], ["O", 0.1809, 0.044, 0.861], ["O", 0.6038, 0.8548, 0.5241], ["Ti", 0.4266, 0.8761, 0.5307], ["Ti", 0.6266, 0.0938, 0.9254], ["Ti", 0.2431, 0.5045, 0.5121], ["O", 0.3639, 0.4426, 0.4755], ["O", 0.4319, 0.0253, 0.5509], ["Ti", 0.7629, 0.5053, 0.499], ["O", 0.506, 0.9949, 0.9161], ["O", 0.3021, 0.1531, 0.6983], ["O", 0.0499, 0.7013, 0.5588], ["O", 0.8856, 0.5586, 0.7178], ["Ti", 0.7527, 0.7777, 0.8324], ["O", 0.1641, 0.3187, 0.6572], ["Ti", 0.385, 0.1674, 0.7481], ["Ti", 0.7958, 0.9184, 0.7328], ["Ti", 0.3992, 0.3021, 0.8243], ["O", 0.3188, 0.4343, 0.6906], ["Ti", 0.9981, 0.2462, 0.6685], ["O", 0.4064, 0.7284, 0.5637], ["Ti", 0.4567, 0.7651, 0.8272], ["O", 0.0242, 0.1434, 0.9715], ["N", 0.1198, 0.554, 0.6723], ["O", 0.8315, 0.817, 0.7777], ["Ti", 0.9621, 0.616, 0.6706], ["N", 0.7372, 0.339, 0.7383], ["O", 0.4993, 0.4953, 0.5585], ["O", 0.6218, 0.1361, 0.9809], ["O", 0.0018, 0.7696, 0.8928]]}, "definitions": "The barrier for holes is the channel's valence edge less the insulator's, and that for electrons is the insulator's conduction edge less the channel's. By our own rule, the glass's valence edge passes over one filled level for every 20 anions, which in oxides usually puts it 0.2 to 0.7 eV under the highest, and with nitrogen can put it further. Its conduction edge passes over up to as many empty levels that are spread over fewer than ten atoms.", "run_times": ["r²SCAN and HSE06 on the channel's crystal in our DFT code (8 atoms): 85 s on 16 vCPUs (Intel Xeon).", "melt, quench and vibrations of the glass with PET-MAD, 6 runs (105 atoms): 2,280 to 2,873 s each on 4 vCPUs (AMD EPYC).", "r²SCAN relaxation of the glass in our DFT code, 6 runs (105 atoms): 161 to 489 s each on 16 vCPUs (AMD EPYC).", "levels of the glass in our DFT code, once with HSE06 and twice with dielectric-dependent PBE0, 6 runs (105 atoms): 326 to 529 s each on 16 vCPUs (AMD EPYC, Intel Xeon).", "melt and quench of the insulator on the channel with PET-MAD, 10 runs (233 atoms): 961 to 1,650 s each on 16 vCPUs (AMD EPYC).", "r²SCAN relaxation of the stack in our DFT code, 10 runs (233 atoms): 138 to 471 s each on 16 vCPUs (AMD EPYC, Intel Xeon)."]}